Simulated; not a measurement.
{"formula": "CaAg2SiSe4", "space_group": "I222", "property": "doping limits", "method": {"name": "r²SCAN+rVV10 supercells of the charged native defects, at one k-point, corrected for their size, and set against HSE06's band edges", "program": "VASP 6.6.1, with our DFT code for the band edges and the permittivity, and pydefect 0.10.1 for the correction", "known_error": "Where two crystals' limits differed by 0.75 eV or more, the one with the lower value had reached the higher measured carrier density in 26 of 26 p-type pairs, mostly against three oxides, and 36 of 47 n-type ones, and in wide gaps the limits can be too hopeful by 0.7 eV or more."}, "notes": ["A limit is the Fermi level at which the first of these native defects costs nothing, and says nothing of whether a dopant dissolves or is shallow.", "The remaining notes are on the crystal's structure and ground state.", "r²SCAN+rVV10 puts Cu's and Ag's filled d levels too high, so such a compound's gap is typically 0.6 to 1.1 eV too narrow, and can close."], "structure": {"cell": {"a": 7.099, "b": 7.331, "c": 7.322}, "sites": [["Ag", "4g", 0, 0.2983, 0], ["Ca", "2b", 0.5, 0, 0], ["Si", "2c", 0, 0, 0.5], ["Se", "8k", 0.1851, 0.1773, 0.318]], "relaxed_in": "r²SCAN+rVV10", "starting_structure": "a calculated one, made by putting other elements into a structure from the Materials Project or the Crystallography Open Database and relaxing it with the learned potential PET-OMat"}, "values": {"host_band_gap_eV": 0.8, "p_type_limit_above_valence_band_eV": -0.95, "n_type_limit_below_conduction_band_eV": 1.24, "growth_for_these_limits": "the best for each doping"}, "ground_state": {"method": "r²SCAN+rVV10", "program": "our DFT code", "energy_above_hull_meV_per_atom": 42, "magnetic_order": "none"}, "notes_on_the_results": {"notes": ["The limits are from vacancies of Ag, Ca, Si and Se; the vacancy of a whole SiSe₄ ion; interstitial Ag, Ca, Si and Se; the antisites Se on Ag, Se on Ca, Se on Si, Ag on Se, Ca on Se, Ca on Ag, Si on Ag, Si on Ca, Ag on Ca and Si on Se. Net charges are in brackets, with any spin. With its electrons paired, each is taken at its usual charges, or, if it has none, at growing charges of both signs, up to one that is too great for it, and beyond 4 only as far as its ions' full charges lead. Unpaired electrons are tried where one of those states has a level for them. A listed state needn't be the defect's stable one anywhere in the gap, and at a high charge may include carriers that the host traps beside it. No molecular ion was calculated as an interstitial. The supercell has 48 atoms, and its images lie 10.4 Å apart. There, at one mean-value k-point, away from Γ, VASP relaxed 65 defect structures with PBEsol, and then, with r²SCAN+rVV10, each defect's best at each charge that it held. A relaxation stops, often at its first step in the second functional, once it is predicted to gain under 4 meV more in the first or 8 meV in the second, and that gain is counted. One that runs out of steps may have up to 50 meV left. The size correction (after Kumagai and Oba) uses a static permittivity of 11.0 to 18.7 by axis.", "Aligned by the mean electrostatic potential, HSE06's valence-band top lies 0.30 eV below r²SCAN+rVV10's, and its conduction-band bottom 0.18 eV above r²SCAN+rVV10's, whose gap is 0.32 eV with the supercell's settings. The chemical potentials are bounded by the crystal's competing phases, calculated in our DFT code with r²SCAN+rVV10 at 0 K. Any lower form of its own formula is ignored. These energies put the crystal 42 meV per atom above its competing phases of other formulas, so it is taken as level with them, which narrows the chemical potentials' range or fixes them.", "p-type limit: −0.95 eV, counted from the valence-band top into the gap, and so inside the band. Only with the Fermi level there would Ca on Ag (+) and Se on Ag (+) cost nothing. This is with chemical potentials, counted from the elements at 0 K, of −0.22 eV for Ag, −4.63 eV for Ca, −1.43 eV for Si and −0.04 eV for Se, in equilibrium with solid CaSe from the Materials Project, solid SiSe₂ (structure by analogy) and solid Ag₈SiSe₆ from Alexandria. The limit depends on how stable solid SiSe₂ and solid Ag₈SiSe₆ really are, for which only a predicted structure was used.", "In that growth, with the Fermi level at the valence-band top, the formation energies, in the order in which the donors would pin it, are 0.95 eV for Ca on Ag (+), 0.95 eV for Se on Ag (+), 1.11 eV for interstitial Ag (+), 4.13 eV for interstitial Si (2+), 2.43 eV for Ag on Se (+), 2.66 eV for Si on Ag (+), 5.69 eV for Ca on Se (2+), 4.23 eV for interstitial Si (+, spin 1/2) and 5.96 eV for Ca on Se (+, spin 1/2). For the SiSe₄ vacancy (4+), interstitial Ca (2+) and a lower form of Ca on Se (2+) there is only a rough estimate from PBEsol, by which each would pin the Fermi level later. Ca on Ag (+) has 6 Se at 2.86 to 3.13 Å and 1 Ag at 3.36 Å, where Ag had 4 Se at 2.61 to 2.82 Å and 1 Ag at 2.96 Å, and lies 1.0 Å off the site, and one Ag atom has moved 1.4 Å away from the defect's site.", "n-type limit: 1.24 eV, counted from the conduction-band bottom into the gap. With the Fermi level there, the Ag vacancy (−) costs nothing. This is with chemical potentials, counted from the elements at 0 K, of 0.00 eV for Ag, −4.19 eV for Ca, −0.54 eV for Si and −0.48 eV for Se, in equilibrium with elemental Ag, solid CaSe from the Materials Project, solid SiSe₂ (structure by analogy) and solid Ag₈SiSe₆ from Alexandria.", "In that growth, with the Fermi level at the conduction-band bottom, the formation energies, in the order in which the acceptors would pin it, are −1.24 eV for the Ag vacancy (−), −1.07 eV for Ag on Ca (−), −1.98 eV for the Ca vacancy (2−), 1.32 eV for the Se vacancy (2−), 1.33 eV for Si on Se (2−), 1.29 eV for the Se vacancy (−, spin 1/2), 1.77 eV for Ag on Se (−) and 1.94 eV for Si on Se (−, spin 1/2). Where a defect costs more at a greater charge, by these energies it never takes that charge with the Fermi level in the gap. For the Si vacancy (4−), interstitial Se (2−), Se on Ca (2−), Se on Ca (4−), Ag on Se (3−), Ca on Se (2−) and Ca on Se (4−) there is only a rough estimate from PBEsol, by which each would pin the Fermi level later. Around the Ag vacancy (−), its 4 nearest Se (at first 2.61 to 2.82 Å away) move about 0.1 Å inwards, and its nearest Ag (at first 2.96 Å away) moves about 0.1 Å outwards.", "The Se vacancy (2+), the Se vacancy (+), interstitial Si (4+), interstitial Si (3+), Se on Ag (3+), Se on Ag (2+), Se on Ca (2+), Se on Ca (+), Se on Si (2+), Se on Si (+), Ag on Se (3+), Ag on Se (2+), Ca on Se (4+), Ca on Se (3+), Si on Ag (3+), Si on Ag (2+), Si on Ca (2+) and Si on Ca (+) are left out, since each doesn't hold that charge here, and takes electrons from the valence band or from distant atoms. Whether a defect holds a charge was tested only in PBEsol or r²SCAN, so a state that is left out might be held with the Fermi level between r²SCAN's band edge and HSE06's. The p-type limit lies beyond r²SCAN's own band edge, so such a state could pin the Fermi level sooner. Far inside a band, a charge state that wasn't calculated can form first. So may one that the defect doesn't hold at the band's edge. Such a limit can therefore be too hopeful, by up to about 1 eV."]}, "run_times": {"this_property": ["Our DFT code, r²SCAN single point, 2 runs (8 atoms): 9 s (4×4×4 k-mesh) and 13 s (192 k-points) on 4 vCPUs (AMD EPYC).", "Our DFT code, r²SCAN single point with band energies, 2 runs (8 atoms, 108 k-points): 13 s (bands at 8 k-points) and 32 s (bands at 102 k-points) on 4 vCPUs (AMD EPYC).", "Our DFT code, HSE06 single point, 2 runs (8 atoms, 96 k-points): 8.1 to 8.9 min each on 16 vCPUs.", "Our DFT code, r²SCAN single point with band energies (8 atoms, 108 k-points, bands at 4 k-points): 13 s on 4 vCPUs (AMD EPYC).", "Our DFT code, r²SCAN DFPT Γ-point phonons, permittivity and Born charges with their ground state (8 atoms, 108 k-points, 500-point k-mesh for the density and further k-points of its own for the field's response): 3.3 min on 4 vCPUs (AMD EPYC 9R45).", "pydefect, finite-size charge corrections, 82 runs: 1 to 3 s each on 4 vCPUs, summing to 2.8 min.", "Its runs, timed or not, include those on the perfect crystal, and any on an element, but not those behind its hull of competing phases."]}}